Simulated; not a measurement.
{"formula": "Ni0.75Fe2.25Ge", "space_group": "Pm-3m", "property": "random alloy", "of": {"alloy": "(Ni1-xFex)3Ge", "x": 0.75}, "method": {"name": "r²SCAN on a special quasirandom cell of 64 atoms, at 0 K and without the entropy of mixing", "program": "The DFT code, and icet 4.0 for the arrangement", "known_error": "We have no test on such alloys, and in our tests on eight alloys of two metals, the mixing energy missed the measured or fitted one by 17 meV per atom on average, and by 48 in Cu–Au."}, "notes": ["Those differ slightly, which adds to the error of any difference between the runs, and can by itself fail a check.", "In our tests on metals, r²SCAN made strong magnets' moments 14% too large on average, and gave moments to many that have no magnetic order, which can also shift a mixing energy.", "The distances are means over each shared site's 12 nearest atoms.", "The formation energy is relative to ferromagnetic bcc Fe, ferromagnetic fcc Ni and diamond Ge.", "r²SCAN puts the magnetic metals Cr, Fe and Co too low in energy beside many of their compounds, so one that has been made can seem unstable, most of all where that element is among its competing phases. In our tests, the formation energies of CoSb, Co₂P, Zr₂Co, HfCo₂, FeGe, FeSi and Cr₃Si lay about 0.1 to 0.2 eV per atom above measured ones, but those of Pt's alloys with Cr or Fe (CrPt₃, FePt, FePt₃ and Fe₃Pt) lay about as far below."], "values": {"mixing_energy_meV_per_atom": 39.8, "interaction_parameter_eV_per_shared_site": 0.283, "formation_energy_eV_per_atom": -0.078, "net_spin_moment_μB_per_atom": 1.53, "mean_sizes_of_spin_moments_in_atomic_spheres_μB": {"Fe": 2.75, "Ni": 0.35, "Ge": 0.1}, "density_g_per_cm3": 8.35, "volume_Å3_per_atom": 12.04, "volume_above_vegards_law_percent": 0.7, "mean_nearest_neighbour_distances_Å": {"Ni–Ni": 2.56, "Ni–Fe": 2.58, "Ni–Ge": 2.54, "Fe–Fe": 2.57, "Fe–Ge": 2.59}}, "structure": {"cell": {"a": 3.639}, "sites": [[{"Ni": 0.25, "Fe": 0.75}, "3c", 0, 0.5, 0.5], ["Ge", "1a", 0, 0, 0]], "relaxed_in": "r²SCAN", "starting_structure": "one between the relaxed Ni3Ge and Fe3Ge, both begun in the structure of Ni3Ge, which is a calculated one from the Materials Project"}, "ground_state": {"method": "r²SCAN", "program": "dft", "energy_above_hull_meV_per_atom": 52}, "notes_on_the_results": {"notes": ["Among measured and predicted phases the hull is of Fe9Ge (C2/m) and NiGe (Pnma), and lies 12 meV per atom below the end members in this structure, from which the mixing energy is taken.", "The mixing energy takes the end members on the cell's own k-points, and would be 39.7 meV per atom with them on their usual meshes. In our tests on small cells of metals, the k-points left errors of up to 4 meV per atom in the mixing energy.", "The cell's spins were started in the ferromagnetic order that was found for Fe3Ge. No other start was tried, so a lower state may exist, and a real alloy's spins may be disordered. The mixing energy is taken from each end member's own lowest state, which for Ni3Ge has no moments.", "The structure is the supercell's average, in Ni3Ge's symmetry, and the atoms lie up to 0.11 Å from its sites. A learned potential took the relaxation's first steps, and DFT finished it."]}, "run_times": {"this_property": ["r²SCAN single point, 24 runs: from 3 s (4 atoms, 256 k-points, spin-polarised) to 27 s (8 atoms, 968 k-points, spin-polarised) on 4 vCPUs, summing to 3.6 min.", "r²SCAN single point, 2 runs (16 atoms, spin-polarised): 8 s (256 k-points, light settings) and 12 s (500 k-points) on 16 vCPUs (AMD EPYC).", "r²SCAN single point (64 atoms, 5×5×5 k-mesh, spin-polarised): 6.7 min on 32 vCPUs (AMD EPYC).", "r²SCAN relaxation, 2 runs (4 atoms, 864 k-points, spin-polarised): 10 s (6 steps) and 27 s (5 steps) on 4 vCPUs (AMD EPYC).", "r²SCAN relaxation, 5 runs (spin-polarised): from 8 s (4 atoms, 4,394 k-points, 4 steps) to 13 s (16 atoms, 196 k-points, 6 steps) on 16 vCPUs (AMD EPYC), summing to 52 s.", "r²SCAN single point with band energies, 2 runs (4 atoms, bands at 176 k-points): 5 s (11×11×11 k-mesh) and 20 s (4,394 k-points, spin-polarised) on 4 vCPUs (AMD EPYC).", "The learned potential PET-OMat, first guess at the structure, which DFT may not use (4 atoms): 7 s on 4 vCPUs (Intel Xeon).", "The learned potential PET-OMat, relaxations of the shaken end members, with the choice of their supercell (64 atoms): 15 s on 4 vCPUs (Intel Xeon).", "icet and the learned potential PET-OMat, search for a special quasirandom structure, and its relaxation to start DFT from (64 atoms): 18 s on 4 vCPUs (Intel Xeon).", "r²SCAN relaxation (64 atoms, 60 k-points, spin-polarised, 5 steps): 2.4 h on 16 vCPUs (AMD EPYC).", "Together these used 43 vCPU-hours.", "Its runs, timed or not, include those on its pure end members."]}}